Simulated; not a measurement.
{"formula": "TaPdTe2", "space_group": "P2_1/c", "property": "one free layer's structure and bands, and the energy to peel it off the crystal", "method": {"name": "r²SCAN+rVV10", "program": "dft", "known_error": "In our tests its exfoliation energies lay within the wide scatter of measurements for three crystals and 35% under the one measurement for a fourth, and of gapless layers only graphene has been compared, whose work function it put 0.3 eV too low."}, "notes": ["The layer's values leave out spin–orbit coupling.", "The shortest contact between the crystal's layers is Te–Te.", "The layer was relaxed with about 14 Å of vacuum between its images, keeping its symmetry, and wasn't tested for distortions or unstable vibrations. Its cell is converged to about 0.3% by its stress, with any steps made between relaxations in fixed cells.", "The space group and the ground state are the bulk crystal's, as are the sizes of the errors in the later notes, though their warnings about the method hold for the layer too."], "values": {"exfoliation_energy_meV_per_Å2": 24.5, "exfoliation_energy_meV_per_atom": 81, "layer_band_gap_eV": 0.0, "layer_states_at_fermi_level_per_eV_per_atom": 0.41, "layer_work_function_eV": 4.47, "layer_magnetic_order": "none", "layer_thickness_between_outermost_nuclei_Å": 4.81, "layer_strain_when_freed_percent": {"least": -0.3, "greatest": 0.2}, "layer_spacing_in_the_crystal_Å": 7.4, "shortest_contact_between_layers_Å": 3.9}, "structure": {"free_layer": {"layer_group_in_its_standard_setting": "p2_1/b11", "cell": {"a": 6.35, "b": 8.31, "gamma": 90.0}, "columns": ["element", "x", "y", "height_Å"], "atoms": [["Pd", 0.146, 0.502, -0.93], ["Pd", 0.354, 0.002, -0.93], ["Pd", 0.646, 0.998, 0.93], ["Pd", 0.854, 0.498, 0.93], ["Ta", 0.5198, 0.7038, -0.146], ["Ta", 0.9801, 0.2038, -0.146], ["Ta", 0.0198, 0.7962, 0.146], ["Ta", 0.4802, 0.2962, 0.146], ["Te", 0.2377, 0.2474, -2.404], ["Te", 0.2623, 0.7474, -2.404], ["Te", 0.7275, 0.4684, -1.665], ["Te", 0.7725, 0.9684, -1.665], ["Te", 0.2275, 0.0316, 1.665], ["Te", 0.2725, 0.5316, 1.665], ["Te", 0.7377, 0.2526, 2.404], ["Te", 0.7623, 0.7526, 2.404]], "relaxed_in": "r²SCAN+rVV10"}, "bulk_crystal": {"cell": {"a": 8.401, "b": 6.339, "c": 8.339, "beta": 118.31}, "sites": [["Pd", "4e", 0.1277, 0.145, 0.0588], ["Ta", "4e", 0.0196, 0.519, 0.8054], ["Te", "4e", 0.2234, 0.7278, 0.137], ["Te", "4e", 0.3253, 0.2389, 0.4074]], "relaxed_in": "r²SCAN+rVV10", "starting_structure": "a calculated one from the Alexandria database"}}, "ground_state": {"method": "r²SCAN+rVV10", "program": "dft", "energy_above_hull_meV_per_atom": 51, "magnetic_order": "none"}, "run_times": {"this_property": ["r²SCAN+rVV10 single point, 14 runs (16 atoms): from 24 s (63 k-points, cell with vacuum) to 2.0 min (567 k-points) on 16 vCPUs (Intel Xeon), summing to 12 min.", "r²SCAN+rVV10 relaxation in a fixed cell, 4 runs (16 atoms, 63 k-points, cell with vacuum): from 37 s (5 steps) to 54 s (6 steps) on 16 vCPUs (Intel Xeon), summing to 3.1 min.", "r²SCAN+rVV10 single point with band energies (16 atoms, 63 k-points, bands at 101 k-points, cell with vacuum): 85 s on 16 vCPUs (Intel Xeon).", "Together these used 4.5 vCPU-hours."]}}